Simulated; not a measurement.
{"formula": "PbBiO(AsO4)", "space_group": "C2/m", "property": "Bader charges", "method": {"name": "r²SCAN, with Bader's analysis of the density", "program": "our DFT code", "known_error": "In our tests on over 100 crystals, our DFT code's and VASP's mean charges of an element differed by 0.01 e in the median, and by about 0.3 e at most, in perchlorates, where our DFT code's match a calculation with all the electrons."}, "notes": ["Sites are numbered by element in the order of the structure's list, and are given only where an element's atoms differ by 0.05 e or more.", "A Bader charge is not an oxidation state: in a salt it's usually smaller, and in an alloy it also counts how the atoms share the space.", "Our own script averages the atoms' charges, and gives any maximum of the density on a bond between two like atoms of a non-metal or metalloid to those atoms.", "The values leave out spin–orbit coupling.", "The remaining notes are on the crystal's structure and ground state.", "A real form can lie above another if it is made at high pressure or temperature. DFT can also misrank two forms, as r²SCAN puts rutile above anatase, and hcp Co above bcc.", "With spin–orbit coupling a gap in r²SCAN is usually too narrow, so it needn't be nearer the real one than the gap without."], "values": {"mean_charges_e": {"Pb": 1.48, "Bi": 2.0, "As": 2.8, "O": -1.26}, "charges_of_unlike_sites_e": {"O1": -1.21, "O2": -1.24, "O3": -1.29, "O4": -1.26}, "mean_basin_volumes_Å3": {"Pb": 20.9, "Bi": 19.0, "As": 7.7, "O": 14.6}}, "structure": {"cell": {"a": 13.301, "b": 5.531, "c": 7.086, "beta": 112.44}, "sites": [["Pb", "4i", 0.1618, 0, 0.1241], ["Bi", "4i", 0.486, 0, 0.746], ["As", "4i", 0.1623, 0, 0.6509], ["O", "4g", 0, 0.2651, 0], ["O", "4i", 0.0863, 0, 0.3991], ["O", "4i", 0.2972, 0, 0.697], ["O", "8j", 0.1401, 0.247, 0.7729]], "relaxed_in": "r²SCAN", "starting_structure": "a calculated one from the Materials Project"}, "ground_state": {"method": "r²SCAN", "program": "our DFT code", "energy_above_hull_meV_per_atom": 14, "magnetic_order": "none"}, "notes_on_the_results": {"notes": ["The remaining notes are on the crystal's structure and ground state.", "The crystal lies 14 meV per atom above another structure of this formula, one from OQMD in space group P-1.", "Without spin–orbit coupling, a wide gap in r²SCAN of an oxide of Bi is typically within about 10% of the measured edge of absorption."]}, "run_times": {"this_property": ["Our DFT code, r²SCAN single point with Bader charges (16 atoms, 200 k-points): 10 s on 16 vCPUs (AMD EPYC)."]}}